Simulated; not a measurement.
{"formula": "KLaPuBr6", "space_group": "P-31c", "property": "relaxed structure and formation energy", "method": {"name": "r²SCAN+U (U = 1 eV on Pu)", "program": "dft", "known_error": "On 18 oxides and halides of Np and Pu in our tests, each left out of the fit of its elements' energies, it missed measured formation enthalpies by 0.04 eV per atom on average, but, partly against estimated enthalpies, it put some halides 0.05 to 0.27 too low."}, "notes": ["A learned potential took the relaxation's first steps, and DFT finished it. No distortion of lower symmetry was looked for, except any that an order of spins or orbitals brings, so the crystal may be unstable against one.", "The values with spin–orbit coupling rest on a further run, with no atom moved and the spins started along c. All the others leave it out.", "The hull is built from a list of measured and predicted phases of these elements, in the same method. Most of those were relaxed by a learned potential and then loosely by DFT, which in a few left the potential's cell as it was.", "The energies of the metals with a U, and of O₂, F₂ and Cl₂, each have a shift that is fitted to measured formation enthalpies.", "The density takes Pu's mass number as 244.", "Our list of phases has no other structure of this formula, so none was compared.", "The moments on plutonium are the spins alone, without the orbital moment, which opposes the spin and is usually as large or larger. The real moments on plutonium, and their order, may be quite different, or they may vanish. With five 5f electrons plutonium's real moment is about 1 μB at most, and with six it is zero, so a larger spin here doesn't mean a larger real moment.", "Plutonium has no stable isotope, so this crystal is radioactive.", "Its two gaps alone don't show whether spin–orbit coupling has inverted the bands.", "The formation energy isn't corrected for spin–orbit coupling.", "In our tests on NpO₂ and PuO₂, the gap in r²SCAN+U was 0.9 to 1.4 eV too narrow (against the measured gaps in McCleskey et al., J. Appl. Phys. 113, 013515, 2013).", "With spin–orbit coupling a gap in r²SCAN+U is usually too narrow, unless the bands are inverted, so it needn't be nearer the real one than the gap without.", "r²SCAN+U can choose the wrong magnetic order, or give one to a crystal that really has none."], "caution": "Some of these results are doubtful; see the notes after them.", "values": {"formation_energy_eV_per_atom": -2.081, "energy_above_hull_meV_per_atom": 25, "band_gap_eV": 0.68, "gap_is_direct": true, "least_direct_gap_eV": 0.68, "density_g_per_cm3": 4.16, "volume_Å3_per_atom": 39.98, "magnetic_order": "ferromagnetic", "kind_of_order_is_decided_in_this_method": false, "net_moment_μB_per_formula_unit": 6.0, "band_gap_with_spin_orbit_eV": 0.39, "dimensions_of_bonding": 3, "is_polar": false, "nearest_neighbours_Å": {"La–Br": 2.96, "Pu–Br": 3.02, "K–Br": 3.32}, "neighbours": {"K": "6 Br at 3.32 Å [KBr₆ octahedron, angles 87 to 93°]", "La": "6 Br at 2.96 Å [LaBr₆ octahedron, angles 84 to 93°]", "Pu": "6 Br at 3.02 Å [PuBr₆ octahedron, angles 82 to 93°]", "Br": "1 La at 2.96 Å, 1 Pu at 3.02 Å and 1 K at 3.32 Å"}, "lowest_mixture_of_other_formulas": [{"formula": "K2LaBr5", "space_group": "Pnma", "share_of_atoms": 0.444, "formation_energy_eV_per_atom": -2.182, "structure_is_from": "the Materials Project"}, {"formula": "PuBr2", "space_group": "P-3m1", "share_of_atoms": 0.333, "formation_energy_eV_per_atom": -1.874, "structure_is_from": "Alexandria"}, {"formula": "LaBr3", "space_group": "P6_3/m", "share_of_atoms": 0.222, "formation_energy_eV_per_atom": -2.303, "structure_is_from": "the Materials Project"}], "energy_above_that_mixture_meV_per_atom": 25}, "structure": {"cell": {"a": 7.745, "c": 13.854}, "sites": [["K", "2b", 0, 0, 0], ["La", "2c", "1/3", "2/3", 0.25], ["Pu", "2d", "2/3", "1/3", 0.25], ["Br", "12i", 0.0055, 0.3628, 0.13]], "relaxed_in": "r²SCAN+U (U = 1 eV on Pu)", "before_relaxation": {"source": "a calculated one from the Alexandria database", "space_group": "P-31c", "cell": {"a": 7.674, "c": 14.482}, "sites": [["K", "2b", 0, 0, 0], ["La", "2c", "1/3", "2/3", 0.25], ["Pu", "2d", "2/3", "1/3", 0.25], ["Br", "12i", 0.0005, 0.3619, 0.1334]]}}, "notes_on_the_results": {"notes": ["Through its 6 Br, La shares edges with 3 Pu. Through its 6 Br, Pu shares edges with 3 La. That count leaves out K.", "The formation energy is relative to bcc K, double hcp La, Pu's fitted energy and solid Br₂.", "The magnetic order is undecided, since the lowest states are too close to rank with confidence. The spins lie 7.7 Å or more apart and hardly couple, so they would be paramagnetic at all but the lowest temperatures.", "Occupations of the f shells' natural orbitals, out of 1 for each spin, with U = 1 eV on Pu: Pu, majority 0.99 × 4, 0.96 × 2, 0.02 and minority 0.02, 0.01 × 5, 0.00. These 5f orbitals are found without spin–orbit coupling, which would mix them, so the real states are combinations of them.", "The electrons with a U may settle in several states, and this is the lowest that a search found in this cell.", "The band gap is direct, at M. Both edges of the gap belong to the majority spin."]}, "run_times": {"relaxation_and_ground_state": ["The learned potential PET-OMat, first guess at the structure, which DFT may not use (18 atoms): 9 s on 4 vCPUs (Intel Xeon).", "r²SCAN+U single point, 4 runs (18 atoms, spin-polarised): from 26 s to 65 s (both of those: 12 k-points, light settings) on 4 vCPUs, summing to 3.2 min.", "r²SCAN+U single point, 8 runs (spin-polarised): from 22 s (18 atoms, 48 k-points, light settings) to 2.0 min (36 atoms, 32 k-points, light settings) on 16 vCPUs (Intel Xeon), summing to 7.2 min.", "r²SCAN+U search for the lowest filling of the orbitals, 2 runs (18 atoms, spin-polarised, light settings): 24 s (2×2×2 k-mesh) and 37 s (4 k-points) on 4 vCPUs.", "r²SCAN+U relaxation, 3 runs (18 atoms, spin-polarised): from 79 s (75 k-points, 2 steps) to 3.8 min (32 k-points, 9 steps) on 16 vCPUs (Intel Xeon), summing to 8.5 min.", "r²SCAN+U single point with band energies, 3 runs (18 atoms, spin-polarised): from 54 s (75 k-points, bands at 35 k-points) to 1.9 min (75 k-points, bands at 40 k-points) on 16 vCPUs (Intel Xeon), summing to 3.9 min.", "r²SCAN+U+SOC single point with band energies, 2 runs (18 atoms, 32 k-points): 6.6 min (bands at 12 k-points) and 24 min (with a search for the band edges over many further k-points) on 16 vCPUs.", "Together these used 14 vCPU-hours."]}}